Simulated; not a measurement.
{"series": "addition to dangling bonds, as the face changes (reaction: SiH₂(g) → SiH₂*; crystal: 4H-SiC; cover of the other sites: H)", "what_changes": "the face", "about": "These values are gathered from the members' own records, and the series may have further members that aren't given here. A pair of members is compared in the methods that have both. The methods disagree on it if two put it in opposite orders, each by more than any stated margin, and it's otherwise too close to tell if one is within that margin. Signs are counted likewise. A percentage is null where the mean size is within the margin. Agreement between methods doesn't show that they're right.", "quantities": [{"quantity": "the barrier from the lowest earlier minimum on the surface to the saddle, in eV", "methods_and_checks": ["Plane-wave PAW DFT on slabs in the DFT code, with no zero-point terms. A learned potential proposed the structures, r²SCAN+rVV10 converged them, and any other method is a single point on those. This sort of step missed our check against measurements. Against the measured activation energy of acetylene's sticking on Si(001), with zero-point terms added and the lowest of our mechanisms, r²SCAN+rVV10 was 0.50 eV too low (311% of its size). On the same structures the error was 0.48 eV (302%) in HSE06-D3(BJ), 0.41 eV (255%) in rev-vdW-DF2, 0.01 eV (6%) in RPBE. An apparent activation energy of sticking is only a rough measure of the saddle's energy from the gas. RPBE has no dispersion term, so can put a state that dispersion binds, as it does a large adsorbed molecule, far too high. The methods' agreement is therefore also counted without it."], "members": [{"member": "(000-1) with bilayer steps, at two neighbouring atoms of a step's edge (bare Si and bare Si)", "note": "Its own record lists a doubt. Its barrier counts from a state that already has one of the new bonds, so its saddle is only the later part's. Its saddle is very loose, or another motion's.", "r²SCAN+rVV10": 0.02, "HSE06-D3(BJ)": 0.02, "rev-vdW-DF2": 0.03, "RPBE": 0.02, "ωB97M-V": 0.03}, {"member": "(000-1), at two neighbouring top atoms (bare C and bare C)", "note": "A path with no barrier was found."}, {"member": "(0001) with bilayer steps, at two neighbouring atoms of a step's edge (bare C and bare C)", "note": "Its own record lists a doubt. Its barrier counts from a state that already has one of the new bonds, so its saddle is only the later part's.", "r²SCAN+rVV10": 0.06, "HSE06-D3(BJ)": 0.06, "rev-vdW-DF2": 0.02, "RPBE": 0.0, "ωB97M-V": 0.13}, {"member": "(0001), at two neighbouring top atoms (bare Si and bare Si)", "note": "A path with no barrier was found."}, {"member": "(11-20), at two bonded surface atoms (bare Si and bare C)", "note": "A path with no barrier was found."}], "agreement": {"margin": 0.03, "all methods but RPBE": {"on_each_member's_sign": {"agree": 0, "disagree": 0, "too_close_to_tell": 2}, "on_each_pair's_order": {"agree": 0, "disagree": 0, "too_close_to_tell": 1}}, "all methods": {"on_each_member's_sign": {"agree": 0, "disagree": 0, "too_close_to_tell": 2}, "on_each_pair's_order": {"agree": 0, "disagree": 0, "too_close_to_tell": 1}}, "HSE06-D3(BJ) against r²SCAN+rVV10": {"on_each_member's_sign": {"agree": 1, "disagree": 0, "too_close_to_tell": 1}, "on_each_pair's_order": {"agree": 1, "disagree": 0}, "mean_difference": 0.0, "mean_absolute_difference_as_percent_of_the_mean_size": 0.0, "mean_absolute_difference_in_changes_between_members_as_percent_of_their_mean_size": 0.0}, "rev-vdW-DF2 against r²SCAN+rVV10": {"on_each_member's_sign": {"agree": 0, "disagree": 0, "too_close_to_tell": 2}, "on_each_pair's_order": {"agree": 0, "disagree": 0, "too_close_to_tell": 1}, "mean_difference": -0.015, "mean_absolute_difference_as_percent_of_the_mean_size": 62.5, "mean_absolute_difference_in_changes_between_members_as_percent_of_their_mean_size": 125.0}, "ωB97M-V against r²SCAN+rVV10": {"on_each_member's_sign": {"agree": 1, "disagree": 0, "too_close_to_tell": 1}, "on_each_pair's_order": {"agree": 1, "disagree": 0}, "mean_difference": 0.04, "mean_absolute_difference_as_percent_of_the_mean_size": 100.0, "mean_absolute_difference_in_changes_between_members_as_percent_of_their_mean_size": 150.0}, "RPBE against r²SCAN+rVV10": {"on_each_member's_sign": {"agree": 0, "disagree": 0, "too_close_to_tell": 2}, "on_each_pair's_order": {"agree": 0, "disagree": 0, "too_close_to_tell": 1}, "mean_difference": -0.03, "mean_absolute_difference_as_percent_of_the_mean_size": 75.0, "mean_absolute_difference_in_changes_between_members_as_percent_of_their_mean_size": 150.0}}}, {"quantity": "the largest rise on the whole way from the reactants to the products, any desorption included, in eV", "methods_and_checks": ["Plane-wave PAW DFT on slabs in the DFT code, with no zero-point terms. A learned potential proposed the structures, r²SCAN+rVV10 converged them, and any other method is a single point on those. This sort of step missed our check against measurements. Against the measured activation energy of acetylene's sticking on Si(001), with zero-point terms added and the lowest of our mechanisms, r²SCAN+rVV10 was 0.50 eV too low (311% of its size). On the same structures the error was 0.48 eV (302%) in HSE06-D3(BJ), 0.41 eV (255%) in rev-vdW-DF2, 0.01 eV (6%) in RPBE. An apparent activation energy of sticking is only a rough measure of the saddle's energy from the gas. RPBE has no dispersion term, so can put a state that dispersion binds, as it does a large adsorbed molecule, far too high. The methods' agreement is therefore also counted without it."], "members": [{"member": "(000-1) with bilayer steps, at two neighbouring atoms of a step's edge (bare Si and bare Si)", "note": "Its own record lists a doubt. Its barrier counts from a state that already has one of the new bonds, so its saddle is only the later part's. Its saddle is very loose, or another motion's.", "r²SCAN+rVV10": 0.02, "HSE06-D3(BJ)": 0.02, "rev-vdW-DF2": 0.03, "RPBE": 0.02, "ωB97M-V": 0.03}, {"member": "(000-1), at two neighbouring top atoms (bare C and bare C)", "note": "No saddle was found. Its own record lists a doubt.", "r²SCAN+rVV10": 0.0}, {"member": "(0001) with bilayer steps, at two neighbouring atoms of a step's edge (bare C and bare C)", "note": "Its own record lists a doubt. Its barrier counts from a state that already has one of the new bonds, so its saddle is only the later part's.", "r²SCAN+rVV10": 0.06, "HSE06-D3(BJ)": 0.06, "rev-vdW-DF2": 0.02, "RPBE": 0.0, "ωB97M-V": 0.13}, {"member": "(0001), at two neighbouring top atoms (bare Si and bare Si)", "note": "No saddle was found. Its own record lists a doubt.", "r²SCAN+rVV10": 0.0}, {"member": "(11-20), at two bonded surface atoms (bare Si and bare C)", "note": "No saddle was found. Its own record lists a doubt.", "r²SCAN+rVV10": 0.0}], "agreement": {"margin": 0.03, "all methods but RPBE": {"on_each_member's_sign": {"agree": 0, "disagree": 0, "too_close_to_tell": 2}, "on_each_pair's_order": {"agree": 0, "disagree": 0, "too_close_to_tell": 1}}, "all methods": {"on_each_member's_sign": {"agree": 0, "disagree": 0, "too_close_to_tell": 2}, "on_each_pair's_order": {"agree": 0, "disagree": 0, "too_close_to_tell": 1}}, "HSE06-D3(BJ) against r²SCAN+rVV10": {"on_each_member's_sign": {"agree": 1, "disagree": 0, "too_close_to_tell": 1}, "on_each_pair's_order": {"agree": 1, "disagree": 0}, "mean_difference": 0.0, "mean_absolute_difference_as_percent_of_the_mean_size": 0.0, "mean_absolute_difference_in_changes_between_members_as_percent_of_their_mean_size": 0.0}, "rev-vdW-DF2 against r²SCAN+rVV10": {"on_each_member's_sign": {"agree": 0, "disagree": 0, "too_close_to_tell": 2}, "on_each_pair's_order": {"agree": 0, "disagree": 0, "too_close_to_tell": 1}, "mean_difference": -0.015, "mean_absolute_difference_as_percent_of_the_mean_size": 62.5, "mean_absolute_difference_in_changes_between_members_as_percent_of_their_mean_size": 125.0}, "ωB97M-V against r²SCAN+rVV10": {"on_each_member's_sign": {"agree": 1, "disagree": 0, "too_close_to_tell": 1}, "on_each_pair's_order": {"agree": 1, "disagree": 0}, "mean_difference": 0.04, "mean_absolute_difference_as_percent_of_the_mean_size": 100.0, "mean_absolute_difference_in_changes_between_members_as_percent_of_their_mean_size": 150.0}, "RPBE against r²SCAN+rVV10": {"on_each_member's_sign": {"agree": 0, "disagree": 0, "too_close_to_tell": 2}, "on_each_pair's_order": {"agree": 0, "disagree": 0, "too_close_to_tell": 1}, "mean_difference": -0.03, "mean_absolute_difference_as_percent_of_the_mean_size": 75.0, "mean_absolute_difference_in_changes_between_members_as_percent_of_their_mean_size": 150.0}}}, {"quantity": "the saddle's energy from the gas, in eV", "methods_and_checks": ["Plane-wave PAW DFT on slabs in the DFT code, with no zero-point terms. A learned potential proposed the structures, r²SCAN+rVV10 converged them, and any other method is a single point on those. This sort of step missed our check against measurements. Against the measured activation energy of acetylene's sticking on Si(001), with zero-point terms added and the lowest of our mechanisms, r²SCAN+rVV10 was 0.50 eV too low (311% of its size). On the same structures the error was 0.48 eV (302%) in HSE06-D3(BJ), 0.41 eV (255%) in rev-vdW-DF2, 0.01 eV (6%) in RPBE. An apparent activation energy of sticking is only a rough measure of the saddle's energy from the gas. RPBE has no dispersion term, so can put a state that dispersion binds, as it does a large adsorbed molecule, far too high. The methods' agreement is therefore also counted without it."], "members": [{"member": "(000-1) with bilayer steps, at two neighbouring atoms of a step's edge (bare Si and bare Si)", "note": "Its own record lists a doubt. Its barrier counts from a state that already has one of the new bonds, so its saddle is only the later part's. Its saddle is very loose, or another motion's. The program warned of one of its states in RPBE.", "r²SCAN+rVV10": -2.75, "HSE06-D3(BJ)": -2.91, "rev-vdW-DF2": -2.5, "RPBE": -2.06, "ωB97M-V": -2.51}, {"member": "(000-1), at two neighbouring top atoms (bare C and bare C)", "note": "A path with no barrier was found."}, {"member": "(0001) with bilayer steps, at two neighbouring atoms of a step's edge (bare C and bare C)", "note": "Its own record lists a doubt. Its barrier counts from a state that already has one of the new bonds, so its saddle is only the later part's.", "r²SCAN+rVV10": -3.67, "HSE06-D3(BJ)": -3.96, "rev-vdW-DF2": -3.68, "RPBE": -3.07, "ωB97M-V": -3.72}, {"member": "(0001), at two neighbouring top atoms (bare Si and bare Si)", "note": "A path with no barrier was found."}, {"member": "(11-20), at two bonded surface atoms (bare Si and bare C)", "note": "A path with no barrier was found."}], "agreement": {"margin": 0.03, "all methods but RPBE": {"on_each_member's_sign": {"agree": 2, "disagree": 0}, "on_each_pair's_order": {"agree": 1, "disagree": 0}}, "all methods": {"on_each_member's_sign": {"agree": 2, "disagree": 0}, "on_each_pair's_order": {"agree": 1, "disagree": 0}}, "HSE06-D3(BJ) against r²SCAN+rVV10": {"on_each_member's_sign": {"agree": 2, "disagree": 0}, "on_each_pair's_order": {"agree": 1, "disagree": 0}, "mean_difference": -0.225, "mean_absolute_difference_as_percent_of_the_mean_size": 7.0, "mean_absolute_difference_in_changes_between_members_as_percent_of_their_mean_size": 14.1}, "rev-vdW-DF2 against r²SCAN+rVV10": {"on_each_member's_sign": {"agree": 2, "disagree": 0}, "on_each_pair's_order": {"agree": 1, "disagree": 0}, "mean_difference": 0.12, "mean_absolute_difference_as_percent_of_the_mean_size": 4.0, "mean_absolute_difference_in_changes_between_members_as_percent_of_their_mean_size": 28.3}, "ωB97M-V against r²SCAN+rVV10": {"on_each_member's_sign": {"agree": 2, "disagree": 0}, "on_each_pair's_order": {"agree": 1, "disagree": 0}, "mean_difference": 0.095, "mean_absolute_difference_as_percent_of_the_mean_size": 4.5, "mean_absolute_difference_in_changes_between_members_as_percent_of_their_mean_size": 31.5}, "RPBE against r²SCAN+rVV10": {"on_each_member's_sign": {"agree": 2, "disagree": 0}, "on_each_pair's_order": {"agree": 1, "disagree": 0}, "mean_difference": 0.645, "mean_absolute_difference_as_percent_of_the_mean_size": 20.1, "mean_absolute_difference_in_changes_between_members_as_percent_of_their_mean_size": 9.8}}}, {"quantity": "the reaction energy, in eV", "methods_and_checks": ["Plane-wave PAW DFT on slabs in the DFT code, with no zero-point terms. A learned potential proposed the structures, r²SCAN+rVV10 converged them, and any other method is a single point on those. This sort of step missed our check against measurements. Against the measured activation energy of acetylene's sticking on Si(001), with zero-point terms added and the lowest of our mechanisms, r²SCAN+rVV10 was 0.50 eV too low (311% of its size). On the same structures the error was 0.48 eV (302%) in HSE06-D3(BJ), 0.41 eV (255%) in rev-vdW-DF2, 0.01 eV (6%) in RPBE. An apparent activation energy of sticking is only a rough measure of the saddle's energy from the gas. RPBE has no dispersion term, so can put a state that dispersion binds, as it does a large adsorbed molecule, far too high. The methods' agreement is therefore also counted without it."], "members": [{"member": "(000-1) with bilayer steps, at two neighbouring atoms of a step's edge (bare Si and bare Si)", "note": "Its own record lists a doubt. Its barrier counts from a state that already has one of the new bonds, so its saddle is only the later part's. The program warned of one of its states in RPBE.", "r²SCAN+rVV10": -4.25, "HSE06-D3(BJ)": -4.54, "rev-vdW-DF2": -4.13, "RPBE": -3.64, "ωB97M-V": -4.33}, {"member": "(000-1), at two neighbouring top atoms (bare C and bare C)", "note": "Its own record lists a doubt.", "r²SCAN+rVV10": -5.15, "HSE06-D3(BJ)": -5.46, "rev-vdW-DF2": -5.07, "RPBE": -4.52, "ωB97M-V": -5.39}, {"member": "(0001) with bilayer steps, at two neighbouring atoms of a step's edge (bare C and bare C)", "note": "Its own record lists a doubt. Its barrier counts from a state that already has one of the new bonds, so its saddle is only the later part's.", "r²SCAN+rVV10": -4.12, "HSE06-D3(BJ)": -4.46, "rev-vdW-DF2": -4.1, "RPBE": -3.54, "ωB97M-V": -4.32}, {"member": "(0001), at two neighbouring top atoms (bare Si and bare Si)", "note": "Its own record lists a doubt.", "r²SCAN+rVV10": -4.29, "HSE06-D3(BJ)": -4.6, "rev-vdW-DF2": -4.18, "RPBE": -3.69, "ωB97M-V": -4.39}, {"member": "(11-20), at two bonded surface atoms (bare Si and bare C)", "note": "Its own record lists a doubt.", "r²SCAN+rVV10": -3.51, "HSE06-D3(BJ)": -3.64, "rev-vdW-DF2": -3.19, "RPBE": -2.68, "ωB97M-V": -3.27}], "agreement": {"margin": 0.03, "all methods but RPBE": {"on_each_member's_sign": {"agree": 5, "disagree": 0}, "on_each_pair's_order": {"agree": 9, "disagree": 0, "too_close_to_tell": 1}}, "all methods": {"on_each_member's_sign": {"agree": 5, "disagree": 0}, "on_each_pair's_order": {"agree": 9, "disagree": 0, "too_close_to_tell": 1}}, "HSE06-D3(BJ) against r²SCAN+rVV10": {"on_each_member's_sign": {"agree": 5, "disagree": 0}, "on_each_pair's_order": {"agree": 10, "disagree": 0}, "mean_difference": -0.276, "mean_absolute_difference_as_percent_of_the_mean_size": 6.5, "mean_absolute_difference_in_changes_between_members_as_percent_of_their_mean_size": 12.8}, "rev-vdW-DF2 against r²SCAN+rVV10": {"on_each_member's_sign": {"agree": 5, "disagree": 0}, "on_each_pair's_order": {"agree": 9, "disagree": 0, "too_close_to_tell": 1}, "mean_difference": 0.13, "mean_absolute_difference_as_percent_of_the_mean_size": 3.0, "mean_absolute_difference_in_changes_between_members_as_percent_of_their_mean_size": 18.6}, "ωB97M-V against r²SCAN+rVV10": {"on_each_member's_sign": {"agree": 5, "disagree": 0}, "on_each_pair's_order": {"agree": 9, "disagree": 0, "too_close_to_tell": 1}, "mean_difference": -0.076, "mean_absolute_difference_as_percent_of_the_mean_size": 4.0, "mean_absolute_difference_in_changes_between_members_as_percent_of_their_mean_size": 31.3}, "RPBE against r²SCAN+rVV10": {"on_each_member's_sign": {"agree": 5, "disagree": 0}, "on_each_pair's_order": {"agree": 10, "disagree": 0}, "mean_difference": 0.65, "mean_absolute_difference_as_percent_of_the_mean_size": 15.2, "mean_absolute_difference_in_changes_between_members_as_percent_of_their_mean_size": 15.4}}}]}